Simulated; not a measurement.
{"material": "amorphous Al₆₀Si₄₀ oxynitride with 27% N", "family": "silicate glasses and oxynitrides", "design": {"base": "Si", "second": "Al", "second_percent": 60, "third": null, "third_percent": 0, "fourth": null, "fourth_percent": 0, "nitrogen": 27}, "nominal_atomic_percent": {"Al": 24.02, "N": 16.19, "O": 43.77, "Si": 16.01}, "method": "One cell of this glass, which learned potentials quenched from the melt and DFT then relaxed. One cell's values scatter about the glass's. Springs kept the hot anions from pairing. So fast a quench leaves more disorder than a real glass has, and the composition may really crystallise or unmix. VASP then calculated the cells in r²SCAN+rVV10 at one k-point, without spin. A cell counts as relaxed if no force is over 0.15 eV/Å. A learned potential proposes how the ions follow a strain or a field, and directions in which it slides are pinned. That can leave one cell's modulus a fifth too high. The moduli are Voigt's averages, an upper bound. Neighbours are counted within 1.32 times the cation's usual distance to its three nearest anions, and their means are over the cations. The mean bond length averages each kind of bond's median. The formation energy is from the elements' crystals and molecules, whose runs had their own cutoff and k-meshes, with no correction. The electrons' responses are plain r²SCAN's. The spectrum is of independent electrons on a finer mesh, with the empty bands raised by HSE06's shift. Tauc's line is fitted where α is 30,000 to 200,000 per cm, and no gap is given where it ends well below the cells' lowest transitions. The index is at 633 nm, from ε∞ in a finite field, with that spectrum's dispersion.", "check_against_measurements": {"summary": "Against measurements on dense films and bulk glasses of oxides and oxynitrides, this method's mean error, and its root-mean-square error in a change, were: density 1% low and 5% (45 cases); Young's modulus 18% low and 21% (29 cases); index 1% high and 3% (34 cases); dielectric constant κ 3% low and 37% (76 cases); Tauc gap 13% low and 23% (31 cases, and 1 with no value). Over amorphous materials of all sorts, they were 1% high and 2% for 50 bond lengths, and 1% high and 13% for 53 coordination numbers. No formation energy or thermal conductivity was compared.", "properties": {"density": {"bar": "met", "least_change_taken_as_resolved": "12%"}, "Young's modulus": {"bar": "missed, with an error in a change of 21% (23% among films), against a bar of 11% and 64% for predicting no change", "least_change_taken_as_resolved": "26%"}, "refractive index": {"bar": "missed, with an error in a change of 4.1% among films, against a bar of 3.5% and 19% for predicting no change", "least_change_taken_as_resolved": "7%"}, "dielectric constant κ": {"bar": "missed, with an error in a change of 37% (45% among films), against a bar of 15% and 90% for predicting no change", "least_change_taken_as_resolved": "57%"}, "Tauc gap": {"bar": "missed, with an error in a change of 23%, against a bar of 9% and 39% for predicting no change", "least_change_taken_as_resolved": "26%"}, "mean bond length": {"bar": "missed, with an error in a change of 2.7% among films, against a bar of 2% and 22% for predicting no change", "least_change_taken_as_resolved": "4%"}, "mean coordination number": {"bar": "missed, with an error in a change of 13% (15% among films), against a bar of 10% and 69% for predicting no change", "least_change_taken_as_resolved": "17%"}}}, "atoms_in_the_cell": {"Al": 24, "N": 16, "O": 44, "Si": 16}, "density_g_per_cm3": 2.919, "youngs_modulus_gpa": 155.137, "mean_coordination": 4.275, "mean_bond_length_angstrom": 1.775, "formation_energy_ev_per_atom": -2.54, "bulk_modulus_gpa": 102.169, "shear_modulus_gpa": 62.208, "failures": [], "structure_from_the_learned_potential": {"cubic_cell_side_angstrom": 10.499, "positions_angstrom": {"Al": [[8.335, 7.927, 8.113], [0.795, 1.767, 8.857], [4.911, 5.095, 0.905], [7.525, 7.381, 0.141], [6.035, 2.539, 9.613], [1.129, 8.266, 6.659], [2.951, 6.659, 4.405], [3.769, 8.054, 7.051], [0.193, 5.55, 4.586], [2.218, 4.273, 2.655], [7.224, 4.333, 5.716], [3.731, 3.609, 8.74], [2.48, 9.155, 9.63], [5.103, 0.263, 8.548], [1.199, 1.863, 1.791], [5.159, 9.728, 5.602], [8.36, 1.506, 8.265], [6.193, 6.855, 4.592], [8.401, 4.732, 8.833], [7.985, 4.819, 2.428], [3.437, 1.521, 4.111], [5.705, 5.978, 9.01], [6.514, 1.703, 4.556], [4.805, 8.48, 0.468]], "N": [[3.918, 4.166, 6.988], [4.732, 2.066, 8.308], [7.528, 6.416, 8.907], [6.879, 0.59, 9.133], [8.739, 3.367, 1.409], [4.15, 9.985, 9.924], [10.048, 4.63, 9.715], [6.167, 2.842, 5.886], [4.245, 9.904, 7.145], [8.609, 8.838, 9.788], [5.142, 4.351, 9.718], [3.243, 5.362, 1.577], [3.432, 1.633, 5.903], [5.28, 1.789, 0.785], [7.351, 1.911, 2.995], [8.297, 6.371, 1.368]], "O": [[6.316, 5.664, 6.396], [10.211, 1.351, 2.572], [7.264, 5.038, 4.091], [0.688, 5.08, 7.392], [2.085, 0.74, 8.278], [4.526, 6.594, 7.792], [2.324, 8.312, 8.121], [8.605, 4.503, 6.993], [5.504, 6.771, 0.183], [10.244, 2.609, 7.664], [2.908, 7.975, 3.293], [7.549, 9.027, 7.046], [6.551, 8.949, 0.5], [2.514, 7.279, 5.976], [1.969, 3.413, 9.031], [9.79, 8.143, 2.925], [0.859, 9.413, 10.159], [9.832, 0.483, 8.753], [8.332, 1.108, 6.569], [4.109, 10.159, 4.202], [8.316, 0.555, 0.932], [6.654, 10.489, 5.102], [4.458, 5.816, 4.839], [7.824, 7.518, 4.707], [2.335, 2.538, 3.18], [2.025, 5.897, 9.642], [10.326, 3.975, 5.208], [10.438, 7.235, 5.324], [9.762, 5.527, 3.127], [0.93, 3.769, 1.57], [9.266, 9.627, 5.078], [6.065, 4.151, 1.915], [4.978, 2.099, 3.495], [5.162, 8.012, 5.696], [7.685, 3.079, 9.009], [4.425, 9.7, 1.815], [0.275, 2.088, 0.049], [5.513, 7.842, 3.174], [2.585, 0.97, 1.154], [10.148, 8.375, 7.851], [1.664, 9.885, 6.072], [0.748, 6.715, 1.273], [3.06, 7.857, 0.361], [1.834, 5.375, 3.999]], "Si": [[4.691, 5.507, 6.456], [4.085, 0.55, 0.791], [7.553, 10.121, 10.366], [8.05, 10.151, 6.005], [9.263, 8.122, 4.46], [4.24, 8.837, 3.197], [2.253, 6.447, 0.689], [10.156, 3.938, 6.773], [8.737, 1.74, 2.023], [5.936, 2.495, 2.188], [2.745, 0.331, 6.831], [4.647, 2.642, 6.646], [10.145, 3.573, 0.536], [10.1, 9.43, 9.211], [1.056, 4.816, 8.967], [9.794, 6.77, 2.031]]}}, "structure_relaxed_by_dft": {"cubic_cell_side_angstrom": 10.483, "positions_angstrom": {"Al": [[8.332, 7.906, 8.1], [0.793, 1.761, 8.851], [4.91, 5.088, 0.906], [7.5, 7.372, 0.14], [6.033, 2.537, 9.596], [1.132, 8.244, 6.65], [2.946, 6.639, 4.39], [3.762, 8.042, 7.045], [0.194, 5.524, 4.579], [2.225, 4.254, 2.651], [7.21, 4.333, 5.712], [3.729, 3.612, 8.738], [2.479, 9.154, 9.618], [5.105, 0.271, 8.527], [1.194, 1.854, 1.778], [5.161, 9.698, 5.59], [8.373, 1.525, 8.243], [6.185, 6.832, 4.577], [8.386, 4.735, 8.829], [7.973, 4.819, 2.432], [3.425, 1.504, 4.112], [5.701, 5.968, 8.991], [6.503, 1.7, 4.559], [4.801, 8.469, 0.47]], "N": [[3.901, 4.167, 6.987], [4.717, 2.066, 8.302], [7.518, 6.414, 8.9], [6.876, 0.601, 9.107], [8.72, 3.367, 1.415], [4.156, 9.969, 9.902], [10.034, 4.637, 9.702], [6.148, 2.846, 5.883], [4.243, 9.891, 7.131], [8.601, 8.822, 9.774], [5.148, 4.344, 9.706], [3.244, 5.357, 1.579], [3.409, 1.637, 5.902], [5.277, 1.793, 0.785], [7.342, 1.909, 3.003], [8.28, 6.363, 1.363]], "O": [[6.3, 5.659, 6.397], [10.198, 1.344, 2.571], [7.243, 5.045, 4.089], [0.691, 5.066, 7.371], [2.075, 0.723, 8.277], [4.518, 6.593, 7.79], [2.325, 8.308, 8.11], [8.591, 4.507, 6.979], [5.5, 6.765, 0.186], [10.202, 2.6, 7.67], [2.886, 7.962, 3.281], [7.543, 9.018, 7.044], [6.537, 8.945, 0.483], [2.517, 7.259, 5.965], [1.962, 3.4, 9.017], [9.78, 8.14, 2.919], [0.861, 9.392, 10.158], [9.819, 0.479, 8.743], [8.324, 1.119, 6.547], [4.092, 10.142, 4.206], [8.3, 0.556, 0.936], [6.648, 10.465, 5.088], [4.455, 5.796, 4.815], [7.804, 7.519, 4.698], [2.337, 2.515, 3.16], [2.029, 5.892, 9.626], [10.306, 3.941, 5.192], [10.421, 7.21, 5.319], [9.741, 5.521, 3.128], [0.937, 3.763, 1.566], [9.263, 9.614, 5.073], [6.057, 4.146, 1.922], [4.969, 2.083, 3.499], [5.152, 7.987, 5.685], [7.678, 3.082, 8.995], [4.411, 9.698, 1.814], [0.265, 2.09, 0.049], [5.494, 7.827, 3.157], [2.575, 0.971, 1.112], [10.144, 8.354, 7.838], [1.656, 9.865, 6.059], [0.752, 6.711, 1.274], [3.061, 7.851, 0.36], [1.834, 5.348, 3.997]], "Si": [[4.673, 5.502, 6.443], [4.083, 0.555, 0.777], [7.549, 10.116, 10.338], [8.043, 10.138, 5.996], [9.252, 8.108, 4.454], [4.22, 8.827, 3.189], [2.254, 6.44, 0.694], [10.135, 3.923, 6.759], [8.723, 1.738, 2.029], [5.931, 2.491, 2.192], [2.735, 0.329, 6.822], [4.629, 2.643, 6.641], [10.124, 3.581, 0.54], [10.089, 9.41, 9.202], [1.056, 4.81, 8.952], [9.774, 6.763, 2.026]]}}, "run_times": ["melt and quench on the learned potential PET-MAD-S 1.6 (with VASP's single points, to correct its pressure), 6 runs (100 to 102 atoms): 6,114 to 7,107 s each on 4 vCPUs (AMD EPYC).", "r²SCAN+rVV10 relaxation in VASP, 6 runs (100 to 102 atoms): 169 to 303 s each on 16 vCPUs (AMD EPYC, Intel Xeon).", "r²SCAN response to a field in VASP, 4 runs (100 to 102 atoms): 515 to 1,081 s each on 16 vCPUs (AMD EPYC).", "r²SCAN+rVV10 force constants in VASP, 4 runs (100 to 102 atoms): 372 to 597 s each on 16 vCPUs (AMD EPYC).", "r²SCAN+rVV10 elastic constants in VASP, 6 runs (100 to 102 atoms): 577 to 859 s each on 16 vCPUs (AMD EPYC, Intel Xeon).", "HSE06 levels in VASP, 4 runs (100 to 102 atoms): 73 to 112 s each on 16 vCPUs (AMD EPYC, Intel Xeon).", "r²SCAN optical spectrum in VASP, 4 runs (100 to 102 atoms): 487 to 700 s each on 16 vCPUs (AMD EPYC)."]}